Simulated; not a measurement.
{"formula": "ZnSc2S4", "space_group": "Fd-3m", "property": "relaxed structure and ground state", "method": {"name": "r²SCAN0", "program": "dft", "in_general": "The crystal is relaxed with density functional theory in a plane-wave PAW code, using r²SCAN0, a hybrid of r²SCAN with a quarter of exact exchange, with spin. DFT starts from a learned potential's guess (PET-MAD or PET-OMat) where that lies near the starting structure, and from the starting structure too where the guess goes far. A few collinear magnetic orders are tried wherever a moment survives, and the relaxation keeps the starting symmetry unless such an order lowers it. All this is at 0 K, for perfectly ordered crystals, without zero-point energy, spin–orbit coupling, a Hubbard U or long-range dispersion forces. Here r²SCAN relaxes each crystal first and searches its magnetic orders. r²SCAN0 then relaxes it again on a coarser k-mesh, and its energy is corrected to the usual mesh by the change that r²SCAN shows between the two. In HSE06, where we tested it, that leaves an error of about 2 meV per atom in an insulator, and up to 20 in a metal. Where both functionals give a crystal no moments and a gap of over 0.15 eV, and r²SCAN shows that the coarser mesh displaces its structure, that is corrected in the same way.", "caveats": ["r²SCAN0 is meant for wide gaps. In our tests, those that it put under 5 eV were 0.8 eV too wide on average."]}, "values": {"volume_Å3_per_atom": 20.59, "density_g_per_cm3": 3.27, "formation_energy_eV_per_atom": -1.967, "band_gap_eV": 2.52, "least_direct_gap_eV": 2.52, "magnetic_order": "none"}, "structure": {"origin_choice": 2, "cell": {"a": 10.487}, "sites": [["Zn", "8a", 0.125, 0.125, 0.125], ["Sc", "16d", 0.5, 0.5, 0.5], ["S", "32e", 0.2549, 0.2549, 0.2549]], "relaxed_in": "r²SCAN0", "starting_structure": "a calculated one from the Materials Project", "before_relaxation": {"space_group": "Fd-3m", "origin_choice": 2, "cell": {"a": 10.5}, "sites": [["Zn", "8a", 0.125, 0.125, 0.125], ["Sc", "16d", 0.5, 0.5, 0.5], ["S", "32e", 0.2544, 0.2544, 0.2544]]}}, "notes_on_the_results": {"notes": ["Relaxed ZnSc₂S₄: space group Fd-3m, 14 atoms in the primitive cell, 20.59 Å³ per atom, 3.27 g/cm³", "Neighbours: Zn has 4 S at 2.36 Å [ZnS₄ tetrahedron]. Sc has 6 S at 2.57 Å [ScS₆ octahedron]. S has 1 Zn at 2.36 Å and 3 Sc at 2.57 Å. The shortest Sc–Sc distance is 3.71 Å.", "Formation energy: −1.967 eV per atom, from hcp Zn (space group P6_3/mmc), hcp Sc (space group P6_3/mmc, ferromagnetic in the lowest state that our search found in r²SCAN0, unlike the real metal) and orthorhombic S₈ (space group Fddd).", "Magnetism: no moments.", "r²SCAN had relaxed the crystal to 20.62 Å³ per atom.", "Band gap (r²SCAN0): 2.52 eV, direct, at Γ. On this structure r²SCAN's gap is 0.94 eV, and direct. r²SCAN0 is meant for wide gaps. In our tests, those that it put under 5 eV were 0.8 eV too wide on average."]}, "run_times": {"this_calculation": ["r²SCAN single point, 5 runs (14 atoms): from 4 s (3×3×3 k-mesh) to 8 s (3×3×3 k-mesh, spin-polarised) on 4 vCPUs (AMD EPYC), summing to 31 s.", "r²SCAN relaxation (14 atoms, 4×4×4 k-mesh, 3 steps): 9 s on 4 vCPUs (AMD EPYC).", "r²SCAN0 relaxation (14 atoms, 3×3×3 k-mesh, 3 steps): 24 s on 16 vCPUs (AMD EPYC).", "r²SCAN single point with band energies, 2 runs (14 atoms, 5×5×5 k-mesh): 6 s (bands at 2 k-points) and 8 s (bands at 32 k-points) on 4 vCPUs (AMD EPYC).", "r²SCAN0 single point (14 atoms, 4×4×4 k-mesh): 14 s on 16 vCPUs (AMD EPYC).", "Together these used 14 vCPU-minutes."]}}